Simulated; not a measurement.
{"formula": "CsErS2", "space_group": "P6_3/mmc", "property": "relaxed structure and formation energy", "method": {"name": "r²SCAN+rVV10", "program": "our DFT code", "known_error": "On compounds with a large volume per atom in our tests, it missed measured formation enthalpies by 0.06 eV per atom and volumes by 1.7% on average. Its competing phases and elements may have used any of our builds. Put on one zero, their energies agreed within 0.13 meV per atom in nine of ten, but about one magnetic run in fifty ended in another state."}, "notes": ["A learned potential took the relaxation's first steps, and DFT finished it. No distortion of lower symmetry was looked for, except any that an order of spins or orbitals brings, so the crystal may be unstable against one.", "The hull is built from a list of measured and predicted phases of these elements, in the same method. Most of those were relaxed by a learned potential and then loosely by DFT, which in a few left the potential's cell as it was.", "Er is calculated as trivalent, with its 4f electrons held in the core, so their moment and levels are left out. Its PAW file is pslibrary's, regenerated with an added f projector that was set by agreement with VASP.", "Holding 4f in the core leaves false steps in formation energy from one lanthanide to the next. The energy above the hull mostly cancels these steps. A frozen 4f shell overstates the lanthanides' contraction. In our r²SCAN tests against measured cells, insulators' volumes were typically 2% too large with Pr or Nd and 1 to 2% too small with Dy to Tm, against 0.5% too large with Y, La or Lu.", "The gap in r²SCAN+rVV10 is usually too narrow, but the 4f levels that are left out, above all Pr's and Tb's, can really lie inside a wide gap, and make the real one narrower still."], "structure": {"cell": {"a": 4.014, "c": 15.987}, "sites": [["Cs", "2c", "1/3", "2/3", 0.25], ["Er", "2a", 0, 0, 0], ["S", "4f", "1/3", "2/3", 0.5909]], "relaxed_in": "r²SCAN+rVV10", "before_relaxation": {"source": "a calculated one from the Open Quantum Materials Database", "space_group": "P6_3/mmc", "cell": {"a": 4.058, "c": 16.041}, "sites": [["Cs", "2c", "1/3", "2/3", 0.25], ["Er", "2a", 0, 0, 0], ["S", "4f", "1/3", "2/3", 0.5904]]}}, "values": {"formation_energy_eV_per_atom": -2.179, "energy_above_hull_meV_per_atom": 0, "band_gap_eV": 2.49, "gap_is_direct": false, "least_direct_gap_eV": 3.17, "density_g_per_cm3": 5.42, "volume_Å3_per_atom": 27.88, "magnetic_order_without_4f_moments": "none", "dimensions_of_bonding": 3, "is_polar": false, "nearest_neighbours_Å": {"Er–S": 2.74, "Cs–S": 3.44}, "neighbours": {"Cs": "6 S at 3.44 Å [distorted CsS₆ trigonal prism]", "Er": "6 S at 2.74 Å [ErS₆ octahedron, angles 86 to 94°]", "S": "3 Er at 2.74 Å and 3 Cs at 3.44 Å"}, "lowest_mixture_of_other_formulas": [{"formula": "Cs3Er7S12", "space_group": "Pmn2_1", "share_of_atoms": 0.786, "formation_energy_eV_per_atom": -2.311, "structure_is_by_analogy": true}, {"formula": "Cs2S", "space_group": "Pnma", "share_of_atoms": 0.214, "formation_energy_eV_per_atom": -1.279, "structure_is_from": "the Materials Project"}], "energy_above_that_mixture_meV_per_atom": -89}, "notes_on_the_results": {"notes": ["Through its 6 S, Er shares edges with 6 Er. That count leaves out Cs.", "The formation energy is relative to bcc Cs, hcp Er (taken without spin, though weak 5d moments would lower that metal by about 20 meV per atom in r²SCAN with 4f frozen) and orthorhombic S₈.", "Another structure of this formula, one from the Materials Project in space group R-3m, lies 4 meV per atom above the crystal, which counts as a tie, and has nearly the same volume.", "The relaxed crystal is itself among the listed phases, one built by analogy with a form of CsHoS₂.", "No moments survive from a start with parallel spins.", "The band gap is indirect, from Γ to M. The least direct gap lies at M."]}, "run_times": {"relaxation_and_ground_state": ["The learned potential PET-OMat, first guess at the structure, which DFT may not use (8 atoms): 12 s on 4 vCPUs (AMD EPYC).", "Our DFT code, r²SCAN+rVV10 single point, 2 runs (8 atoms): 7 s (243 k-points) and 9 s (72 k-points, spin-polarised) on 4 vCPUs (AMD EPYC).", "Our DFT code, r²SCAN+rVV10 relaxation (8 atoms, 72 k-points, 6 steps): 14 s on 4 vCPUs (AMD EPYC).", "Our DFT code, r²SCAN+rVV10 single point with band energies, 2 runs (8 atoms, 72 k-points): 5 s (bands at 8 k-points) and 7 s (bands at 47 k-points) on 4 vCPUs (AMD EPYC).", "Together these used 3.6 vCPU-minutes."]}}